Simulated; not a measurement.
{"property": "hyperfine couplings of a paramagnetic defect, as ESR and ENDOR would see them", "host": "germanium", "formula": "Ge", "defect": "Mg on a site of Ge", "symbol": "Mg_Ge", "charge": -1, "spin_S": "1/2", "method": "Every coupling is calculated by DFT, and not measured, in the plane-wave PAW program VASP 6.6.1 (a patched build), with the tensors as in Szász, Hornos, Marsman and Gali (Phys. Rev. B 88, 075202). Each is under its method's name: the screened hybrid HSE06; DD-PBE0, an unscreened hybrid with a share of 1/ε∞ = 0.065 of exact exchange (with ε∞ from HSE06 in our DFT code); the meta-GGA r²SCAN; or the GGA PBEsol. With less exact exchange a trapped carrier tends to spread further. The cell has 216 sites, on the measured lattice (at 298 K, doi:10.1107/S0021889875010965), with one mean-value k-point, a cutoff of 405 eV and the PAW files Ge_GW and Mg_pv. The starting structure and the spin came from an earlier search over sites, shapes and spins, in r²SCAN and HSE06 in our DFT code. HSE06 relaxed it at that spin, aiming at forces under 0.05 eV/Å. Each method was then made self-consistent at that one structure and spin, from HSE06's orbitals. To show the one k-point's error, which is probably smaller in the hybrids, PBEsol was also run on a 2×2×2 Monkhorst–Pack mesh. It leaves out the frozen core's polarisation at Ge and Mg. No quadrupole coupling is given for Ge, as the field gradient there depends too much on the PAW file or on spin–orbit coupling. The calculation is scalar-relativistic, with no spin–orbit coupling, and so has no g shift and no orbital term. It has no vibrations either. Nuclear spins, moments and abundances are from EasySpin's table, after Stone (IAEA INDC(NDS)-0658 and 0650).", "lab_check": "For nuclei other than transition-metal guests' own, the method passed its check against 73 measured couplings of 45 centres: HSE06's median error in a coupling's size was 7%, with 65 within 30%. DD-PBE0's was 7%, r²SCAN's 10% and PBEsol's 19%. HSE06's median error in 16 measured quadrupole couplings' sizes was 8%, and 58 of 71 centres had the point group of their source's model. Signs weren't checked, and many of the measured values were read from abstracts or from others' tables. Another 8 measured centres have no finished calculation.", "known_error": "In tests in HSE06 on a few centres, the largest coupling of the atom with the most spin changed by up to 7% in a cell twice as large (5 centres, in SiC, AlN, Si₃N₄ and HfO₂), by up to 3% with a higher cutoff and finer grids (9 centres), and by under 1% when relaxed further (10). In the first two of those tests, weaker couplings changed by up to 11% and 6%. All of those were at the Γ point. For five more centres in smaller cells of InGaZnO₄, In₂O₃ and ZnO, three of them at a mean-value point, the higher cutoff and finer grids changed none by over 4%. In narrower gaps the spin reaches further, and the errors are larger: for Se⁺ in Si, in PBEsol, 512 sites on a mesh changed the nearest Si's coupling by about 20%, and a weaker one by over a factor of two. Each PAW file was tested on a few small radicals or free ions, against all-electron X2C in PySCF in the same functional, with the coupling's operator by our own code. Each isotope below has VASP's error in a for the worst test with s-like spin, and for the worst with pure p or d spin, whose a comes from polarisation alone, where there was such a test. Those errors are percentages of the all-electron HSE06 value, and a positive one lies on the side away from zero. With p or d spin, much of r²SCAN's and PBEsol's difference from HSE06 in a is this error in the core's treatment, so b and the atoms' spins compare the functionals more fairly. The field gradients weren't tested in that way. Quadrupole couplings of B, Zn, Ga, Ge and In may be somewhat off. Searching 47 defects again, with three times the random moves, found a state that was over 0.1 eV lower at 5 of their 154 stable charges (3%), all in oxides.", "definitions": "Couplings are for H = S·A·I, with the state's whole spin S, and include the sign of the isotope's magnetic moment. The isotropic part a is the contact term. The axial part b is half of the dipolar principal value of largest size, so an axial tensor has a + 2b along its axis and a − b across it. At g = 2, 28.0 MHz splits a line by 1 mT. Vzz is the electric field gradient's principal value of largest size, and η is |Vxx − Vyy|/|Vzz|. In the methods other than HSE06, b and Vzz are from the principal values whose axes lie nearest to HSE06's. An atom's spin is the net spin, in electrons, of all the space that is nearer to it than to any other atom, so a vacancy's is shared among its neighbours. The parts by angular momentum are those within its PAW sphere, which misses much of a diffuse orbital and can take in some of a neighbour's. Places are in Å from the defect's middle. They and the axes are in the Cartesian frame of the primitive cell below. A small v is a vacancy.", "notes": ["Its relaxation ended with a force of 0.11 eV/Å.", "In HSE06 20% of the net spin lies on the half of the cell's atoms that are furthest from the defect and from its main spins, so its couplings probably depend on the cell's size.", "In PBEsol on the mesh a level is partly filled, or a filled one lies above an empty one, so there the state isn't a gapped ground state at this spin.", "In PBEsol the largest coupling of the atom with the most spin differs between the one k-point and the mesh by 22% of the larger, so the other methods' values may be rough too."], "structure_in_HSE06": {"in_words": "One Mg lies on a 4-fold site of Ge, with 4 Ge at 2.51 to 2.57 Å.", "atoms_as_element_x_y_z_spin": ["Mg 0.00 0.00 0.00 0.07", "Ge 1.42 -1.48 -1.43 0.03", "Ge -1.49 1.42 -1.43 0.03", "Ge -1.46 -1.47 1.42 0.00", "Ge 1.47 1.47 1.51 0.21"]}, "spin_on_all_atoms_by_element": {"HSE06": {"Ge": 0.93, "Mg": 0.07}, "DD-PBE0": {"Ge": 0.94, "Mg": 0.06}, "r²SCAN": {"Ge": 0.94, "Mg": 0.06}, "PBEsol": {"Ge": 0.95, "Mg": 0.05}, "PBEsol on the mesh": {"Ge": 0.95, "Mg": 0.05}}, "isotopes": {"²⁵Mg": {"I": "5/2", "γ/2π_MHz/T": -2.608, "Q_barn": 0.199, "natural_abundance_percent": 10.0, "tests_on_radicals": {"with s-like spin": {"all_electron_a_in_HSE06_MHz": -177, "VASP's_error_percent": {"HSE06": 0, "r²SCAN": -6, "PBEsol": 0}}, "VASP's_error_in_b_in_HSE06_percent": 1}}, "⁷³Ge": {"I": "9/2", "γ/2π_MHz/T": -1.49, "Q_barn": -0.19, "natural_abundance_percent": 7.73, "tests_on_radicals": {"with s-like spin": {"all_electron_a_in_HSE06_MHz": -209, "VASP's_error_percent": {"HSE06": 1, "r²SCAN": -2, "PBEsol": 1}}, "with pure p spin": {"all_electron_a_in_HSE06_MHz": -60.2, "VASP's_error_percent": {"HSE06": -3, "r²SCAN": -14, "PBEsol": 0}}, "VASP's_error_in_b_in_HSE06_percent": 1}}}, "about_the_shells": "No symmetry was imposed on the runs. The approximate point group has those of the crystal's operations that keep the nearby atoms within 0.07 Å (0.2 Å in a flexible network, if its bonds match), and the main spins and their couplings within 15%, in HSE06 or on a mesh if one was run. Spins and tensors are averaged over it, since the supercell and its k-point often have less symmetry than the defect. Where they split like nuclei by more than that, the group found is too low. A shell is the nuclei of one element that lie about as far from the defect's middle and whose principal values match within about 5% of the largest, by symmetry or by chance. Its values are their mean, and its place, neighbours and axis are those of one of them. Only the defect's own atoms, those with the most spin and the most strongly coupled are given, and none that lies nearly as close to the defect's image in the next cell. The values are for one frozen structure, whose spin can be gathered on fewer atoms than ESR finds. A real centre that hops or tunnels between like distortions shows their average, and one on another of the host's sites may differ.", "approximate_point_group": "Cs", "shells": [{"nucleus": "²⁵Mg", "count": 1, "role": "the defect's own", "place_Å": "0.00 0.00 0.00", "from_the_nearest_atom_with_the_most_spin_Å": 2.57, "neighbours": "4 Ge at 2.51 to 2.57 Å", "spin_on_each_atom": {"HSE06": 0.073, "DD-PBE0": 0.055, "r²SCAN": 0.06, "PBEsol": 0.047, "PBEsol on the mesh": 0.046}, "spin_in_its_sphere_in_HSE06": {"s": -0.001, "p": 0.013, "d": 0.003}, "isotropic_a_MHz": {"HSE06": 1.75, "DD-PBE0": 0.52, "r²SCAN": -0.61, "PBEsol": -0.46, "PBEsol on the mesh": -0.43}, "axial_b_MHz": {"HSE06": -2.24, "DD-PBE0": -1.62, "r²SCAN": -1.8, "PBEsol": -1.32, "PBEsol on the mesh": -0.86}, "principal_values_in_HSE06_MHz": [4.0, 3.98, -2.73], "axis_of_b_in_HSE06": "0.48 0.48 0.73", "quadrupole_coupling_eQVzz/h_MHz": {"HSE06": 6.04, "DD-PBE0": 3.92, "r²SCAN": 4.43, "PBEsol": 2.98, "PBEsol on the mesh": 2.35}, "η_in_HSE06": 0.51}, {"nucleus": "⁷³Ge", "count": 1, "role": "the one with the most spin in HSE06", "place_Å": "1.47 1.47 1.51", "neighbours": "3 Ge at 2.42 Å and 1 Mg at 2.57 Å", "spin_on_each_atom": {"HSE06": 0.214, "DD-PBE0": 0.148, "r²SCAN": 0.166, "PBEsol": 0.121, "PBEsol on the mesh": 0.1}, "spin_in_its_sphere_in_HSE06": {"s": 0.008, "p": 0.123, "d": 0.002}, "isotropic_a_MHz": {"HSE06": -18.7, "DD-PBE0": -11.9, "r²SCAN": -17.8, "PBEsol": -12.1, "PBEsol on the mesh": -9.14}, "axial_b_MHz": {"HSE06": -13.0, "DD-PBE0": -8.9, "r²SCAN": -10.1, "PBEsol": -7.17}, "principal_values_in_HSE06_MHz": [-44.7, -5.86, -5.63], "axis_of_b_in_HSE06": "0.55 0.55 0.63"}, {"nucleus": "⁷³Ge", "count": 2, "place_Å": "-1.49 1.42 -1.43", "from_the_nearest_atom_with_the_most_spin_Å": 4.17, "neighbours": "3 Ge at 2.42 to 2.44 Å and 1 Mg at 2.51 Å", "spin_on_each_atom": {"HSE06": 0.034, "DD-PBE0": 0.029, "r²SCAN": 0.03, "PBEsol": 0.026, "PBEsol on the mesh": 0.025}, "spin_in_its_sphere_in_HSE06": {"s": 0.002, "p": 0.02, "d": 0.001}, "isotropic_a_MHz": {"HSE06": -5.31, "DD-PBE0": -3.86, "r²SCAN": -5.69, "PBEsol": -3.76, "PBEsol on the mesh": -3.19}, "axial_b_MHz": {"HSE06": -2.09, "DD-PBE0": -1.74, "r²SCAN": -1.87, "PBEsol": -1.53, "PBEsol on the mesh": -1.14}, "principal_values_in_HSE06_MHz": [-9.5, -3.34, -3.11], "axis_of_b_in_HSE06": "0.62 -0.26 0.74"}, {"nucleus": "⁷³Ge", "count": 2, "place_Å": "4.22 1.36 4.24", "from_the_nearest_atom_with_the_most_spin_Å": 3.88, "neighbours": "4 Ge at 2.45 Å", "spin_on_each_atom": {"HSE06": 0.034, "DD-PBE0": 0.028, "r²SCAN": 0.029, "PBEsol": 0.025, "PBEsol on the mesh": 0.019}, "spin_in_its_sphere_in_HSE06": {"s": 0.001, "p": 0.021, "d": 0.001}, "isotropic_a_MHz": {"HSE06": -2.26, "DD-PBE0": -1.92, "r²SCAN": -3.38, "PBEsol": -2.5, "PBEsol on the mesh": -1.76}, "axial_b_MHz": {"HSE06": -2.33, "DD-PBE0": -1.87, "r²SCAN": -2.04, "PBEsol": -1.62, "PBEsol on the mesh": -1.16}, "principal_values_in_HSE06_MHz": [-6.92, 0.15, -0.03], "axis_of_b_in_HSE06": "0.57 0.47 0.67"}, {"nucleus": "⁷³Ge", "count": 1, "place_Å": "4.21 4.22 1.39", "from_the_nearest_atom_with_the_most_spin_Å": 3.89, "neighbours": "4 Ge at 2.45 Å", "spin_on_each_atom": {"HSE06": 0.029, "DD-PBE0": 0.024, "r²SCAN": 0.025, "PBEsol": 0.021, "PBEsol on the mesh": 0.019}, "spin_in_its_sphere_in_HSE06": {"s": 0.001, "p": 0.018, "d": 0.001}, "isotropic_a_MHz": {"HSE06": -2.84, "DD-PBE0": -2.28, "r²SCAN": -3.56, "PBEsol": -2.59, "PBEsol on the mesh": -1.86}, "axial_b_MHz": {"HSE06": -1.95, "DD-PBE0": -1.56, "r²SCAN": -1.73, "PBEsol": -1.35, "PBEsol on the mesh": -1.13}, "principal_values_in_HSE06_MHz": [-6.75, -0.91, -0.86], "axis_of_b_in_HSE06": "0.55 0.55 0.62"}, {"nucleus": "⁷³Ge", "count": 2, "place_Å": "-0.06 2.80 2.83", "from_the_nearest_atom_with_the_most_spin_Å": 2.42, "neighbours": "4 Ge at 2.42 to 2.46 Å", "spin_on_each_atom": {"HSE06": 0.024, "DD-PBE0": 0.021, "r²SCAN": 0.019, "PBEsol": 0.02, "PBEsol on the mesh": 0.015}, "spin_in_its_sphere_in_HSE06": {"p": 0.012, "d": 0.003}, "isotropic_a_MHz": {"HSE06": 2.48, "DD-PBE0": 1.21, "r²SCAN": 0.09, "PBEsol": 0.28, "PBEsol on the mesh": 0.41}, "axial_b_MHz": {"HSE06": -1.65, "DD-PBE0": -1.37, "r²SCAN": -1.44, "PBEsol": -1.23, "PBEsol on the mesh": -0.79}, "principal_values_in_HSE06_MHz": [4.41, 3.84, -0.82], "axis_of_b_in_HSE06": "-0.04 0.63 0.78"}, {"nucleus": "⁷³Ge", "count": 2, "place_Å": "-2.87 -0.01 -2.84", "from_the_nearest_atom_with_the_most_spin_Å": 6.32, "neighbours": "4 Ge at 2.44 to 2.46 Å", "spin_on_each_atom": {"HSE06": 0.022, "DD-PBE0": 0.02, "r²SCAN": 0.02, "PBEsol": 0.018, "PBEsol on the mesh": 0.014}, "spin_in_its_sphere_in_HSE06": {"s": 0.001, "p": 0.014, "d": 0.001}, "isotropic_a_MHz": {"HSE06": -1.01, "DD-PBE0": -0.69, "r²SCAN": -1.78, "PBEsol": -1.0, "PBEsol on the mesh": -0.52}, "axial_b_MHz": {"HSE06": -1.51, "DD-PBE0": -1.34, "r²SCAN": -1.41, "PBEsol": -1.23, "PBEsol on the mesh": -0.73}, "principal_values_in_HSE06_MHz": [-4.03, 0.54, 0.45], "axis_of_b_in_HSE06": "0.55 0.42 0.72"}, {"nucleus": "⁷³Ge", "count": 1, "place_Å": "2.80 2.80 -0.01", "from_the_nearest_atom_with_the_most_spin_Å": 2.42, "neighbours": "4 Ge at 2.42 to 2.45 Å", "spin_on_each_atom": {"HSE06": 0.013, "DD-PBE0": 0.012, "r²SCAN": 0.01, "PBEsol": 0.012, "PBEsol on the mesh": 0.015}, "spin_in_its_sphere_in_HSE06": {"s": -0.001, "p": 0.005, "d": 0.003}, "isotropic_a_MHz": {"HSE06": 2.6, "DD-PBE0": 1.34, "r²SCAN": 0.55, "PBEsol": 0.63, "PBEsol on the mesh": 0.36}, "axial_b_MHz": {"HSE06": -0.95, "DD-PBE0": -0.78, "r²SCAN": -0.79, "PBEsol": -0.69, "PBEsol on the mesh": -0.74}, "principal_values_in_HSE06_MHz": [3.86, 3.23, 0.7], "axis_of_b_in_HSE06": "0.70 0.70 0.15"}], "agreement_between_methods": {"about": "Each is against HSE06. The overlap is 1 − Σ|s − s′|/Σ(|s| + |s′|) over all atoms, and is 1 where their spins are the same. The counts and the mean are over the shells above that have a principal value of 5 MHz or more in HSE06, and the mean is of the changes' sizes, in the principal value whose axis lies nearest to that of HSE06's largest.", "DD-PBE0": {"overlap_of_the_atoms'_spins": 0.87, "shells_with_the_same_sign_of_a": "4 of 4", "same_strongest_shell": true, "mean_change_in_the_largest_principal_value_percent": 24}, "r²SCAN": {"overlap_of_the_atoms'_spins": 0.9, "shells_with_the_same_sign_of_a": "4 of 4", "same_strongest_shell": true, "mean_change_in_the_largest_principal_value_percent": 7}, "PBEsol": {"overlap_of_the_atoms'_spins": 0.81, "shells_with_the_same_sign_of_a": "4 of 4", "same_strongest_shell": true, "mean_change_in_the_largest_principal_value_percent": 27}}, "host_crystal": {"space_group": "Fd-3m", "primitive_cell_Å": ["0.0000 2.8289 -2.8289", "-2.8285 -2.8288 0.0000", "0.0000 2.8289 2.8289"], "supercell_matrix": [[3, 6, 3], [3, 0, 3], [3, 0, -3]], "nearest_image_Å": 17}, "run_times": ["a rough start in PBEsol or PBEsol+U, an HSE06 relaxation, and the couplings in HSE06 and then in the three other methods, and in PBEsol on a mesh, in VASP (216 atoms): 39,397 s on 32 vCPUs (Intel Xeon)."]}